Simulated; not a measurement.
{"formula": "Sc3In", "space_group": "P6_3/mmc", "property": "sound speeds, the Debye temperature, and rough estimates of the thermal conductivity", "method": {"name": "Christoffel's equation for sound, starting from the crystal as relaxed in revTPSS", "program": "VASP 6.6.1", "in_general": "The elastic constants, from strained cells in the ground state's own method, give the speeds and the Debye temperature. Cahill's model gives the conductivity of a glass, and Slack's formula a rough one for the crystal, with no scattering calculated and the anharmonicity guessed from Poisson's ratio. In our test on 51 measured crystals, with r²SCAN's elastic constants, Slack's was typically off by a factor of 2.6, either way. The ground state's own program gives the stresses. Our own scripts fit the elastic constants to them, and apply the published formulas."}, "values": {"longitudinal_sound_speed_of_a_polycrystal_in_km/s": null, "shear_sound_speed_of_a_polycrystal_in_km/s": null, "Debye_mean_of_the_sound_speeds_in_km/s": null, "highest_sound_speed_in_any_direction_in_km/s": null, "lowest_sound_speed_in_any_direction_in_km/s": null, "acoustic_impedance_of_a_polycrystal_in_MRayl": null, "Debye_temperature_from_the_elastic_constants_in_K": null, "least_lattice_thermal_conductivity_at_300_K_by_Cahill's_model_in_W/(m_K)": null, "lattice_thermal_conductivity_at_300_K_by_Slack's_formula_in_W/(m_K)": null}, "structure": {"cell": {"a": 6.362, "c": 5.163}, "sites": [["Sc", "6h", 0.8311, 0.6622, 0.25], ["In", "2c", "1/3", "2/3", 0.25]], "relaxed_in": "revTPSS", "starting_structure": "a measured one from the Crystallography Open Database"}, "notes_on_the_results": {"notes": ["Sound, from the elastic constants by VASP's revTPSS: not settled, since a strained cell's calculation failed."]}, "run_times": {"this_calculation": ["The learned potential PET-OMat, finite-difference Hessian to precondition DFT's relaxation, 3 runs (8 atoms): 9 to 11 s each on 4 vCPUs (AMD EPYC), summing to 30 s.", "VASP, revTPSS relaxation in a fixed cell for the elastic constants, 2 runs (8 atoms, 1,573 k-points, spin-polarised): 50 min (3 steps) and 3.1 h (2 steps) on 32 vCPUs (AMD EPYC).", "VASP, revTPSS relaxation in a fixed cell for the elastic constants, unfinished (8 atoms, 1,573 k-points, spin-polarised): 5.0 h on 32 vCPUs (Intel Xeon).", "Together these used 286 vCPU-hours."]}}